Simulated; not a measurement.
{"formula": "Rb2CoCl4", "space_group": "Pnma", "property": "surface energy and band edges", "of": {"face": "(1 0 0)", "termination": "RbCl, with Rb at 1.35 Å beneath it as cut"}, "method": {"name": "r²SCAN+U+rVV10 (U = 2.3 eV on Co) on a slab", "program": "dft"}, "notes": ["The cut isn't flat, but goes round some atoms.", "The cut breaks 20.3 Rb–Cl (3.27 to 3.71 Å) bonds per nm², for the two new faces together.", "The slab is bare and stoichiometric. A learned potential (PET-OMat) chose its cut and starting positions, from which r²SCAN+U+rVV10 relaxed it, with its middle held.", "The remaining notes are on the crystal's structure and ground state.", "In our tests on five chlorides and bromides, the gap in r²SCAN with a U was up to 1.5 eV too narrow.", "r²SCAN+U+rVV10 can choose the wrong magnetic order, or give one to a crystal that really has none."], "caution": "Some of these results are doubtful; see the notes after them.", "structure": {"cell": {"a": 9.251, "b": 7.089, "c": 12.514}, "sites": [["Rb", "4c", 0.0189, 0.25, 0.1742], ["Rb", "4c", 0.3724, 0.25, 0.9129], ["Co", "4c", 0.2746, 0.25, 0.5754], ["Cl", "4c", 0.0184, 0.25, 0.9086], ["Cl", "4c", 0.1839, 0.25, 0.4068], ["Cl", "8d", 0.1767, 0.5064, 0.6538]], "relaxed_in": "r²SCAN+U+rVV10 (U = 2.3 eV on Co)", "starting_structure": "a calculated one from the Materials Project", "slab": {"atoms": 84, "thickness_A": 27.8, "surface_cell": {"a": 7.09, "b": 12.51, "gamma": 90.0}}}, "values": {"surface_energy_J_per_m2": null, "ionisation_energy_eV": null, "electron_affinity_eV": null}, "ground_state": {"method": "r²SCAN+U+rVV10", "program": "dft", "energy_above_hull_meV_per_atom": 1, "magnetic_order": "ferrimagnetic", "kind_of_order_is_decided_in_this_method": false}, "notes_on_the_results": {"notes": ["More than 3.5 Å below the face, neighbouring atoms move 0.6 Å against each other as the slab relaxes, so it may no longer be a piece of this crystal. So its figures are unreliable, and none is given as a value.", "In the slab's middle, the orbitals that have a U started from the crystal's own filling. Near its faces they went on from a thinner slab's, which had started from that too. The free atoms were slightly shaken. Some or all of the outer Co ions ended in another filling than the crystal's. The outer ions' other fillings weren't searched, and one may lie lower.", "The remaining notes are on the crystal's structure and ground state.", "The crystal's relaxation began in space group Pna2_1 with 28 atoms in the primitive cell, and ended within 0.03 Å of the higher symmetry of space group Pnma.", "The magnetic order is undecided, since the lowest states are too close to rank with confidence.", "The gap depends on the order: in r²SCAN+U+rVV10 and on the same k-points, another state, with opposed spins and no net moment, has a gap that is 0.07 eV wider."], "on_the_method": {"known_error": "None applies, since it gives no value."}}, "run_times": {"this_property": ["The learned potential PET-OMat, first guess at the structure, which DFT may not use (28 atoms): 14 s on 4 vCPUs (AMD EPYC).", "The learned potential PET-OMat, screening and relaxations of candidate slabs, 4 runs: from 1.8 min (at most 96 atoms, 1 face) to 17 min (at most 96 atoms, 13 faces) on 16 vCPUs (AMD EPYC), summing to 30 min.", "r²SCAN+U+rVV10 relaxation in a fixed cell, 12 runs (spin-polarised): from 50 s (28 atoms, 18 k-points, 4 steps) to 7.5 min (84 atoms, 6 k-points, cell with vacuum, 8 steps) on 16 vCPUs (AMD EPYC), summing to 28 min.", "r²SCAN+U+rVV10 single point, 14 runs (spin-polarised): from 19 s (28 atoms, 4 k-points, cell with vacuum) to 2.9 min (84 atoms, 6 k-points, cell with vacuum) on 16 vCPUs (AMD EPYC), summing to 14 min.", "r²SCAN+U+rVV10 single point with band energies, 6 runs (spin-polarised): from 10 s (28 atoms, 8 k-points, bands at 1 k-point) to 6.4 min (84 atoms, 6 k-points, bands at 17 k-points, cell with vacuum) on 16 vCPUs (AMD EPYC), summing to 20 min.", "HSE06 single point with band energies (28 atoms, 8 k-points, bands at 1 k-point, spin-polarised): 56 s on 32 vCPUs (Intel Xeon).", "HSE06 single point, 2 runs (28 atoms, 4 k-points, spin-polarised, cell with vacuum): 14 to 16 min each on 16 vCPUs (AMD EPYC).", "Together these used 33 vCPU-hours.", "These runs were for 5 cuts of its faces together."]}}